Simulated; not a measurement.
{"material": "amorphous B₅₇Mg₃₁Si₁₂ oxide", "nominal_atomic_percent": {"B": 23.7, "Mg": 12.89, "O": 58.42, "Si": 4.99}, "how_its_cells_were_made": "The learned potential PET-MAD-S 1.6 cooled 6 melts of about 101 atoms (starting temperature 2700 to 3700 K) at 74 to 100 K/ps, with its pressure corrected to DFT's, to 45% of their starting temperature, and then to 300 K in a few ps. VASP, in r²SCAN+rVV10 without spin, then relaxed each glass's atoms and volume at 0 K. Springs kept the hot anions from pairing. So fast a quench leaves more disorder than a real glass has, and the composition may really crystallise or unmix.", "caution": "Some of these results are doubtful; see the notes after them.", "cell": "Number 1 of 6. One cell's values scatter about the glass's.", "atoms_in_the_cell": {"B": 24, "Mg": 13, "O": 59, "Si": 5}, "structure": {"method": "A learned potential's quench, last relaxed in r²SCAN+rVV10 by our DFT code.", "cubic_cell_side_angstrom": 10.372, "positions_angstrom": {"B": [[9.9, 1.83, 1.2], [2.79, 4.35, 7.88], [2.24, 8.03, 2.94], [4.78, 5.09, 3.45], [5.93, 8.33, 9.05], [10.29, 7.41, 9.4], [4.25, 9.7, 2.48], [8.94, 0.94, 7.17], [3.06, 1.83, 8.68], [0.85, 3.85, 2.24], [9.51, 4.83, 3.96], [6.8, 4.53, 2.31], [0.21, 7.95, 1.39], [10.03, 1.91, 9.09], [4.49, 2.16, 5.66], [6.14, 9.25, 1.06], [1.84, 6.68, 7.93], [7.93, 2.77, 3.65], [2.14, 7.89, 5.68], [5.89, 7.96, 4.95], [3.95, 6.79, 9.49], [9.22, 9.22, 5.6], [8.65, 5.36, 8.73], [6.8, 4.56, 10.37]], "Mg": [[3.32, 9.22, 8.04], [1.12, 5.79, 4.86], [0.59, 4.67, 10.0], [9.76, 0.67, 4.01], [8.16, 8.21, 3.05], [8.01, 6.38, 6.07], [10.06, 3.59, 6.91], [1.19, 0.39, 6.75], [3.75, 10.06, 4.82], [8.62, 9.77, 0.58], [5.98, 0.49, 7.55], [7.1, 3.53, 7.39], [6.47, 1.07, 2.52]], "O": [[6.22, 1.31, 0.62], [7.86, 1.49, 3.96], [3.89, 4.87, 7.26], [3.9, 1.9, 9.76], [9.42, 5.89, 4.78], [6.69, 8.94, 10.22], [10.32, 3.2, 8.88], [5.41, 3.16, 5.9], [9.32, 9.07, 4.29], [7.5, 4.68, 9.18], [9.35, 8.6, 9.25], [1.79, 5.21, 8.31], [4.82, 8.44, 5.35], [7.08, 3.21, 2.61], [1.94, 7.55, 4.37], [8.89, 5.13, 7.41], [4.79, 9.14, 1.35], [2.9, 6.93, 2.29], [9.56, 1.36, 10.26], [1.14, 3.89, 5.55], [7.02, 7.84, 8.12], [3.38, 2.53, 4.94], [8.79, 3.68, 4.21], [0.17, 4.89, 3.05], [7.01, 7.52, 4.57], [2.01, 6.75, 6.46], [8.9, 8.25, 6.54], [7.25, 5.12, 1.17], [9.72, 0.87, 2.09], [1.11, 1.29, 4.99], [7.93, 10.36, 7.79], [4.04, 4.68, 2.39], [2.64, 3.01, 8.07], [10.3, 3.15, 1.32], [4.26, 5.31, 4.7], [6.39, 5.33, 6.47], [2.35, 9.16, 6.19], [9.24, 8.12, 1.5], [1.0, 8.38, 2.39], [3.51, 5.8, 10.34], [8.52, 2.23, 6.85], [9.52, 0.13, 6.05], [5.68, 3.82, 0.03], [0.66, 7.36, 8.21], [2.57, 0.67, 8.17], [4.8, 0.33, 3.21], [7.07, 9.56, 2.04], [10.16, 1.0, 8.04], [0.73, 7.47, 0.2], [1.68, 4.65, 1.27], [9.47, 6.05, 9.57], [4.71, 0.9, 6.07], [3.05, 7.32, 8.56], [6.14, 5.25, 3.27], [5.22, 7.19, 9.56], [3.11, 9.2, 3.09], [1.63, 3.0, 3.06], [6.11, 2.19, 8.44], [5.17, 9.34, 8.39]], "Si": [[8.31, 8.77, 8.02], [1.8, 2.7, 4.63], [4.98, 4.76, 6.07], [3.02, 5.58, 1.48], [5.5, 2.23, 9.93]]}}, "density": {"method": "The volume that VASP's r²SCAN+rVV10 gave after the learned potential's quench.", "known_error": "It was 4% from the measured density (root mean square) in 45 oxide glasses and dense films.", "g_per_cm3": 2.47}, "thermal_conductivity": {"method": "Calculated by the harmonic theory of Allen and Feldman, in r²SCAN+rVV10 without spin, by our plane-wave PAW DFT code. That relaxed the cell's atoms again at its volume, to 0.003 eV/Å, and found its force constants by perturbation theory, at 500 eV and Γ. They were interpolated to 4×4×4 wavevectors, with the long-ranged forces of the Born charges. A mode's diffusivity sums its couplings to the others by the heat flux, and we gave that sum's delta function a Gaussian's standard deviation of 1.7 meV, which is four spacings of the lower half of the modes. The modes have Bose–Einstein statistics, and the structure is frozen at every temperature. Anharmonicity, the long free paths of sound waves, any electrons' heat and a film's interfaces are left out.", "known_error": "It usually reads low, and it failed its check on films. For about 55 bulk oxide glasses at room temperature, it gave a median 0.8 of the measured value, and 0.65 to 1.1 for eight in ten. About a quarter of those were measured as diffusivities, which we multiplied by our own heat capacities. For 19 oxide and nitride films the median was 0.8 too, but that range was 0.5 to 1.6, and it predicted the changes between one laboratory's films no better than assuming none. In–Zn and In–Ga–Zn oxides read 0.45 to 0.75, and no oxide of Hf or Zr could be checked. Other temperatures are nearly unchecked, and the cold values can be much lower still, as Si₃N₄'s was at 100 K.", "at_300_k_w_per_m_k": 0.902, "along_x_y_and_z_at_300_k_w_per_m_k": [0.882, 0.83, 0.995], "by_temperature_w_per_m_k": {"100 K": 0.437, "150 K": 0.616, "200 K": 0.742, "250 K": 0.833, "300 K": 0.902, "400 K": 0.999, "500 K": 1.06, "600 K": 1.11}}, "dielectric_response": {"method": "Perturbation theory in r²SCAN+rVV10 by our DFT code, on a shifted 2×2×2 mesh, with the ions' part from the harmonic modes at Γ. One soft mode can dominate that part in a cell.", "known_error": "These weren't themselves checked against measurements. In 356 oxide cells both constants were a median 2% above those of a method in VASP, whose static constant erred by about 25% against measured oxides. That one was 1.6 to 1.8 times too high for five of nine films with much La or Zr, and only 0.4 to 0.6 of the four highest measured constants, those of Nb₂O₅, SrTa₂O₆, LaLuO₃ and a bismuth borate.", "electronic_dielectric_constant": 2.47, "static_dielectric_constant": 6.03, "mean_born_charges_e": {"B": 2.24, "Mg": 2.05, "O": -1.63, "Si": 3.12}}, "notes_on_the_results": {"caution": ["In this cell, as last relaxed in r²SCAN+rVV10 by our DFT code, boron has only two neighbours within 2 Å at 1 of 24 sites. The learned potential's fast quench often leaves such atoms, which a real glass needn't have. In r²SCAN+rVV10, cells with them typically have a harmonic mode at 1,800 to 2,100 cm⁻¹, which cells without them lack."]}, "run_times": ["r²SCAN+rVV10 relaxation, perturbation theory with a field and Allen–Feldman sums in our DFT code (101 atoms): 364 s on 16 vCPUs (AMD EPYC)."]}